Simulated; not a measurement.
{"formula": "Ba2Sr3In4", "space_group": "P-3m1", "property": "optical response and colour of a metal", "method": {"name": "r²SCAN", "program": "dft", "known_error": "In our tests on 21 metals, its reflectance near 633 nm missed the measured one by 4 percentage points in the median, but by 19 to 28 in copper, TiN and AuAl₂, and in an earlier test by 38 in VN."}, "notes": ["The spectrum is that of independent particles, without local fields or spin–orbit coupling. The free electrons' damping isn't calculated, but taken as 0.1 eV. The transitions between bands are smeared by 0.1 eV, and their lifetimes, which would smooth peaks and dips, are left out.", "A reflectance is a flat surface's at normal incidence, and the colour is that of its mirror reflection in daylight. They and ε are means over polarisations. The film is free-standing and has that mean ε, and the sunlight is AM1.5G. The sphere is far smaller than the wavelength, and a value for a range is a mean over photon energy.", "The lowest plasmon is taken as the first energy at which ε₁ rises through zero with an ε₂ under 2, or under 5 if that zero is sharp. The strongest peak of energy loss can lie far higher. Over 8 eV ε₁ often grazes zero, so the plasmon can be many eV wide, and another zero could have counted. Its energy hasn't been tested against measurement."], "structure": {"cell": {"a": 5.869, "c": 11.518}, "sites": [["Ba", "2d", "1/3", "2/3", 0.2118], ["Sr", "1a", 0, 0, 0], ["Sr", "2d", "1/3", "2/3", 0.5961], ["In", "2c", 0, 0, 0.3718], ["In", "2d", "1/3", "2/3", 0.9097]], "relaxed_in": "r²SCAN", "starting_structure": "a calculated one from the Alexandria database"}, "values": {"unscreened_plasma_energy_of_free_electrons_eV": 2.64, "least_unscreened_plasma_energy_over_polarisations_eV": 2.14, "polarisation_of_plasmon_and_onset": "along c", "lowest_plasmon_eV": 9.4, "interband_onset_eV": null, "reflectance_percent": {"450 nm": 50, "550 nm": 57, "633 nm": 58, "650 nm": 58}, "permittivity_at_633_nm": {"ε1": -6.1, "ε2": 12}, "interband_ε2": {"0.5 eV": 53, "0.75 eV": 44, "1 eV": 30, "1.25 eV": 25, "1.5 eV": 19, "2 eV": 11, "3 eV": 6.5, "5 eV": 3.6}, "plasmonic_quality_−ε1/ε2_at_633_nm": 0.52, "colour_CIELAB": {"L*": 80, "a*": -2, "b*": 6, "C*": 7}, "sunlight_absorbed_by_an_opaque_piece_percent": 41, "daylight_through_a_10_nm_film_percent": 38, "width_of_hyperbolic_range_eV": 0.0, "absorption_of_a_small_sphere_in_water_um2_per_um3": {"400 to 700 nm": 31, "700 to 1350 nm": 6.7}, "mean_interband_ε2_from_800_to_2500_nm": 34}, "ground_state": {"method": "r²SCAN", "program": "dft", "energy_above_hull_meV_per_atom": 64, "magnetic_order": "none"}, "notes_on_the_results": {"notes": ["The free electrons' plasma energy is 2.64 eV (2.1 across c and 3.4 along c). The plasmon is given for light polarised along c, where the crystal conducts best. With the transitions between bands, the lowest plasmon lies at 9.40 eV, where that polarisation's ε₁ rises through zero and ε₂, with the free electrons' part, is 0.40.", "Up to 8 eV, the mean ε₂ of the transitions between bands has a local peak of 6.2 at 4.3 eV. For light polarised along c, the ε₂ of the transitions between bands is already over 1 at 0.3 eV, the lowest energy that is looked at, so no onset is given. A clear window, in which it stays under 1 just above the plasmon, is looked for only where the plasmon lies under 5 eV.", "At 633 nm, by axis, ε is −2.9 + 12i across c and −13 + 12i along c. Depending on the polarisation, it reflects 51% across c and 71% along c, a contrast of 20 points.", "The absorption of a small sphere of it in water has no strong, clear peak between 0.5 and 5 eV, but rises to 122 μm² per μm³ by 5 eV. The sphere's plasmon needs ε₁ near −3.5 and a small ε₂.", "From 0.34 eV to 0.87 eV, ε₁ is negative for one polarisation and positive for another, and that is the widest of several such stretches. But to count as hyperbolic it has to be larger in size than ε₂ in both, and no such range is 0.05 eV wide. Within that stretch it comes nearest at 0.47 eV, where ε is 9.5 + 51i across c and −15 + 73i along c."]}, "run_times": {"this_property": ["r²SCAN single point with independent-particle optics (9 atoms, 243 k-points, 168 bands, k·p interpolation between the k-points): 96 s on 4 vCPUs (AMD EPYC)."]}}